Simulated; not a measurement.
{"formula": "TiPt7Ge2", "space_group": "I4/mmm", "property": "optical response and colour of a metal", "method": {"name": "r²SCAN", "program": "dft", "known_error": "In our tests on 21 metals, its reflectance near 633 nm missed the measured one by 4 percentage points in the median, but by 19 to 28 in copper, TiN and AuAl₂, and in an earlier test by 38 in VN."}, "notes": ["The spectrum is that of independent particles, without local fields or spin–orbit coupling. The free electrons' damping isn't calculated, but taken as 0.1 eV. The transitions between bands are smeared by 0.1 eV, and their lifetimes, which would smooth peaks and dips, are left out.", "A reflectance is a flat surface's at normal incidence, and the colour is that of its mirror reflection in daylight. They and ε are means over polarisations. The film is free-standing and has that mean ε, and the sunlight is AM1.5G. The sphere is far smaller than the wavelength, and a value for a range is a mean over photon energy. The dip is the lowest clear local minimum from 390 to 750 nm, and its place is only rough.", "The lowest plasmon is taken as the first energy at which ε₁ rises through zero with an ε₂ under 2, or under 5 if that zero is sharp. The strongest peak of energy loss can lie far higher. Over 8 eV ε₁ often grazes zero, so the plasmon can be many eV wide, and another zero could have counted. Its energy hasn't been tested against measurement."], "values": {"unscreened_plasma_energy_of_free_electrons_eV": 3.81, "least_unscreened_plasma_energy_over_polarisations_eV": 3.15, "polarisation_of_plasmon_and_onset": "across c", "lowest_plasmon_eV": 21.87, "interband_onset_eV": null, "reflectance_percent": {"450 nm": 56, "550 nm": 62, "633 nm": 60, "650 nm": 61}, "permittivity_at_633_nm": {"ε1": 0.22, "ε2": 32}, "dip_in_reflectance": {"wavelength_nm": 450, "reflectance_percent": 56}, "interband_ε2": {"0.5 eV": 46, "0.75 eV": 27, "1 eV": 25, "1.25 eV": 32, "1.5 eV": 42, "2 eV": 30, "3 eV": 23, "5 eV": 8.1}, "colour_CIELAB": {"L*": 82, "a*": -4, "b*": 4, "C*": 5}, "sunlight_absorbed_by_an_opaque_piece_percent": 40, "daylight_through_a_10_nm_film_percent": 14, "width_of_hyperbolic_range_eV": 0.0, "absorption_of_a_small_sphere_in_water_um2_per_um3": {"400 to 700 nm": 10, "700 to 1350 nm": 3.2}, "mean_interband_ε2_from_800_to_2500_nm": 32}, "structure": {"cell": {"a": 3.976, "c": 20.233}, "sites": [["Ti", "2a", 0, 0, 0], ["Pt", "2b", 0, 0, 0.5], ["Pt", "4d", 0, 0.5, 0.25], ["Pt", "8g", 0, 0.5, 0.0951], ["Ge", "4e", 0, 0, 0.3269]], "relaxed_in": "r²SCAN", "starting_structure": "a guess, made by putting other elements into another crystal's structure, and relaxing or resizing it with learned potentials"}, "ground_state": {"method": "r²SCAN", "program": "dft", "energy_above_hull_meV_per_atom": 0, "magnetic_order": "none"}, "notes_on_the_results": {"notes": ["The free electrons' plasma energy is 3.81 eV (4.1 across c and 3.2 along c). The plasmon is given for light polarised across c, where the crystal conducts best. That polarisation's ε₁ first rises through zero at 0.82 eV, but with an ε₂ of 25 that is too damped to count as a plasmon. The lowest zero that is sharp, or has little loss, is the plasmon at 21.87 eV.", "Up to 8 eV, the mean ε₂ of the transitions between bands has a local peak of 44 at 1.6 eV. For light polarised across c, the ε₂ of the transitions between bands is already over 1 at 0.3 eV, the lowest energy that is looked at, so no onset is given. A clear window, in which it stays under 1 just above the plasmon, is looked for only where the plasmon lies under 5 eV.", "At 633 nm, by axis, ε is 7.0 + 27i across c and −13 + 40i along c. Depending on the polarisation, it reflects 55% across c and 70% along c, a contrast of 15 points.", "The absorption of a small sphere of it in water has no strong, clear peak between 0.5 and 5 eV, but rises to 63 μm² per μm³ by 5 eV. The sphere's plasmon needs ε₁ near −3.5 and a small ε₂.", "From 1.65 eV to 2.42 eV, ε₁ is negative for one polarisation and positive for another, and that is the widest of several such stretches. But to count as hyperbolic it has to be larger in size than ε₂ in both, and no such range is 0.05 eV wide. Within that stretch it comes nearest at 2.08 eV, where ε is 9.0 + 27i across c and −13 + 35i along c."]}, "run_times": {"this_property": ["r²SCAN single point with independent-particle optics (10 atoms, 512 k-points, 173 bands, k·p interpolation between the k-points): 2.6 min on 4 vCPUs (AMD EPYC)."]}}